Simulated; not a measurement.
{"formula": "Ra2NH", "space_group": "P-3m1", "property": "relaxed structure and formation energy", "method": {"name": "r²SCAN+rVV10", "program": "dft", "known_error": "On compounds with a large volume per atom in our tests, it missed measured formation enthalpies by 0.06 eV per atom and volumes by 1.7% on average."}, "notes": ["A learned potential took the relaxation's first steps, and DFT finished it. No distortion of lower symmetry was looked for, except any that an order of spins or orbitals brings, so the crystal may be unstable against one.", "The values with spin–orbit coupling rest on a further run, with no atom moved. All the others leave it out.", "The hull is built from a list of measured and predicted phases of these elements, in the same method. Most of those were relaxed by a learned potential and then loosely by DFT, which in a few left the potential's cell as it was.", "The formation energy leaves out zero-point energy, which matters with so much hydrogen.", "The formation energy is relative to bcc Ra, N₂ molecules and H₂ molecules.", "Nearly all the compounds of Ra from which the hull is built are copies of like elements' compounds, so a missing competing phase is likelier than usual.", "Radium has no stable isotope, so this crystal is radioactive.", "The gap in r²SCAN+rVV10 is typically 20 to 30% too narrow, by our tests."], "values": {"formation_energy_eV_per_atom": -0.549, "energy_above_hull_meV_per_atom": 0, "cohesive_energy_eV_per_atom": 3.17, "band_gap_eV": 1.34, "gap_is_direct": false, "least_direct_gap_eV": 1.83, "density_g_per_cm3": 7.86, "volume_Å3_per_atom": 24.66, "magnetic_order": "none", "formation_energy_with_spin_orbit_eV_per_atom": -0.556, "band_gap_with_spin_orbit_eV": 1.26, "least_direct_gap_with_spin_orbit_eV": 1.74, "dimensions_of_bonding": 3, "is_polar": false, "nearest_neighbours_Å": {"Ra–N": 2.81, "Ra–H": 3.02}, "neighbours": {"Ra": "3 N at 2.81 Å and 3 H at 3.02 Å [RaN₃H₃ trigonal prism]", "N": "6 Ra at 2.81 Å", "H": "6 Ra at 3.02 Å"}, "shortest_distances_of_other_pairs_Å": {"Ra–Ra": 3.93}, "lowest_mixture_of_other_formulas": [{"formula": "Ra4N2H", "space_group": "R-3m", "share_of_atoms": 0.7, "formation_energy_eV_per_atom": -0.486, "structure_is_by_analogy": true}, {"formula": "RaH2", "space_group": "Pnma", "share_of_atoms": 0.15, "formation_energy_eV_per_atom": -0.56, "structure_is_by_analogy": true}, {"formula": "RaNH", "space_group": "I4mm", "share_of_atoms": 0.15, "formation_energy_eV_per_atom": -0.654, "structure_is_by_analogy": true}], "energy_above_that_mixture_meV_per_atom": -27}, "structure": {"cell": {"a": 4.019, "c": 7.049}, "sites": [["Ra", "2d", "1/3", "2/3", 0.2249], ["N", "1a", 0, 0, 0], ["H", "1b", 0, 0, 0.5]], "relaxed_in": "r²SCAN+rVV10", "before_relaxation": {"source": "a guess, made by putting other elements into another crystal's structure, with its cell estimated from like compounds, by learned potentials and a fit to DFT's volumes", "space_group": "P-3m1", "cell": {"a": 4.095, "c": 6.986}, "sites": [["Ra", "2d", "1/3", "2/3", 0.2275], ["N", "1a", 0, 0, 0], ["H", "1b", 0, 0, 0.5]]}}, "notes_on_the_results": {"notes": ["Through its 3 N and 3 H, Ra shares edges with 12 Ra, and corners with 6 Ra (Ra–N/H–Ra 180°).", "Another structure of this formula, one built by analogy with a form of Ba₂NH, in space group R-3m, lies 19 meV per atom above the crystal.", "The relaxed crystal is itself among the listed phases, one built by analogy with a form of Ba₂NH.", "No moments survive from a start with parallel spins.", "The band gap is indirect, from L to A. The least direct gap lies at L."]}, "run_times": {"relaxation_and_ground_state": ["The learned potential PET-MAD, first guess at the structure, which DFT may not use (4 atoms): 11 s on 4 vCPUs (AMD EPYC).", "r²SCAN+rVV10 single point, 2 runs (4 atoms): 7 s (75 k-points) and 17 s (144 k-points, spin-polarised) on 4 vCPUs (AMD EPYC).", "r²SCAN+rVV10 relaxation, 2 runs (4 atoms): 39 s (450 k-points, 4 steps) and 54 s (144 k-points, 9 steps) on 4 vCPUs (AMD EPYC).", "r²SCAN+rVV10 single point with band energies, 2 runs (4 atoms, 144 k-points): 8 s (bands at 11 k-points) and 10 s (bands at 83 k-points) on 4 vCPUs (AMD EPYC).", "r²SCAN+rVV10+SOC single point with band energies (4 atoms, 75 k-points, bands at 8 k-points): 20 s on 4 vCPUs (AMD EPYC).", "Together these used 11 vCPU-minutes."]}}